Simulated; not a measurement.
{"property": "XPS core-level shifts at a defect", "host": "bulk hexagonal BN", "formula": "BN", "space_group": "P6_3/mmc", "defect": "C on a site of N next to Si on a site of B", "symbol": "C_N–Si_B(0)", "charge": 0, "series": ["Core-level shifts of C in bulk hexagonal BN", "Core-level shifts of Si in bulk hexagonal BN", "Core-level shifts of the host's atoms around a guest on a site of N next to Si on a site of B in bulk hexagonal BN"], "method": "Every value is calculated by DFT, and not measured, in the plane-wave PAW program VASP 6.6.1. The cell has 168 sites, on the measured lattice (Wyckoff, Crystal Structures, volume 1, 1963), with one mean-value k-point, a cutoff of 410 eV and the PAW files B_GW, C, N and Si_GW. The start is the lowest state of this charge in an earlier search of many sites, shapes and spins, in r²SCAN and HSE06. Its relaxation is in the meta-GGA r²SCAN, as a closed shell. That state's bonds, charges and core levels are used to choose at most three atoms, within 5.5 Å of the defect. On that structure, r²SCAN, the screened hybrid HSE06 and the GGA PBEsol give each one's binding energy as the difference of two total energies (ΔSCF), without and with a whole core hole. Its electron leaves the cell, the valence electrons relax, and the atoms and the other core electrons are held. The hole has no spin, and there is no spin–orbit coupling. Such an energy holds a constant of the PAW file, so only its shift is given, from a reference in the same supercell. Our own code aligns each cell with the perfect one by its far atoms' core levels, and takes out the potential of a charged defect's images, as Kumagai and Oba's point charges (Phys. Rev. B 89, 195205) in the crystal's calculated static permittivity. Bader charges are from critic2, with the smooth valence density summed in the whole density's basins, so they can differ from all-electron ones. The warm-ups start from neutral atoms' density, which in a charged cell draws a harmless warning from VASP's mixer (BRMIX).", "definitions": "A positive shift is to a higher binding energy. It's that between two peaks of one sample, with one Fermi level, in the limit of few defects. A defect that moves the Fermi level also moves all the peaks together, which isn't counted. A charged defect's own potential is counted, with no screening by free carriers or by a nearby defect of the other sign. The initial-state part is from the Kohn–Sham core level in the ground state, and the screening part is the rest, which is negative where the electrons screen the hole better than at the reference. The final state is the one that an SCF with a closed shell reached, and there are no satellites, widths or intensities. Few atoms lie beside a dilute defect, so a shift doesn't show that its peak could be seen. A small v is a vacancy.", "lab_check": "This method missed its lab check, whose mark was a mean miss of 25%. On 36 shifts of a host's atom with one or two known bonds changed, r²SCAN's mean miss was 0.63 eV, or 56% of the measured shifts' mean size (59% in HSE06 and 52% in PBEsol). Of the 34 that were measured at 0.3 eV or more, it gave 33 the right sign and 1 almost no shift, but it gave the smaller shift of Si–H in silicon the wrong sign. All are lines of O, C, Si, Ge or As, so no metal's line was checked, and none was measured at a lone defect in a bulk crystal. They are of the same bond at a surface, at an interface or in a film, where its strain, screening and charge differ. Our shift was too large in 13 of the 14 where our defect was charged (mostly O–H), and too small in 15 of the 22 where it was neutral. On 6 shifts between two forms of a guest, mostly in heavily doped or implanted samples, r²SCAN's mean miss was 2.55 eV (89%), with every sign right. Most of that miss is from two shifts in SiO₂ between forms of opposite charge, which it made about 2.5 times too large.", "known_error": "In our tests in r²SCAN, a cell about twice as large moved 35 shifts at 16 charged defects by a mean 0.02 eV (1.5% of their mean size) and at most 0.08, and 12 shifts at 6 neutral ones by a mean 0.04 eV (6%) and at most 0.15, at a deep defect in silicon. A cutoff of 600 eV with harder PAW files for the light elements moved 20 shifts by a mean 0.01 eV (0.7%). Like atoms' core levels in the perfect cells differ by up to 0.04 eV, and mostly by under 0.01, so a shift of under 0.1 eV means little. Searching 61 defects again, with three times the random moves, found a lower state at 7 of their 183 stable charges (4%).", "notes": ["In our tests on a few gas molecules, the frozen core of this PAW file for Si made Si 2p shifts about 10% larger than all-electron ΔSCF's in PySCF with bonds to F or Cl, and about 20% with bonds to O.", "In our test on one pair of gas molecules, the frozen core of this PAW file for B made the B 1s shift 7% larger than all-electron ΔSCF's in PySCF."], "lines": [{"line": "C 1s", "atom": "C1", "which": "the defect's own C", "neighbours_in_r²SCAN": "2 B at 1.47 Å and 1 Si at 1.64 Å", "Bader_charge_in_r²SCAN_e": -2.57, "against": "the line of C_N(-1) in the same crystal", "shift_eV": {"r²SCAN": 1.9, "HSE06": 1.93, "PBEsol": 1.85}, "agreement_between_methods": "The three methods agree on the sign. They span 0.08 eV, or 4% of their mean size.", "parts_in_r²SCAN_eV": {"initial_state": 2.01, "screening": -0.11}, "alignment_and_images_included_in_r²SCAN_eV": 0.79, "reference_sites_in_r²SCAN": [{"neighbours": "3 B at 1.46 Å", "Bader_charge_e": -2.5}]}, {"line": "Si 2p", "atom": "Si2", "which": "the defect's own Si", "neighbours_in_r²SCAN": "1 C at 1.64 Å and 2 N at 1.64 Å", "Bader_charge_in_r²SCAN_e": 2.83, "against": "the line of Si_B(+1) in the same crystal", "shift_eV": {"r²SCAN": -2.36, "HSE06": -2.32, "PBEsol": -2.23}, "agreement_between_methods": "The three methods agree on the sign. They span 0.13 eV, or 6% of their mean size.", "parts_in_r²SCAN_eV": {"initial_state": -2.21, "screening": -0.15}, "alignment_and_images_included_in_r²SCAN_eV": -0.69, "reference_sites_in_r²SCAN": [{"neighbours": "4 N at 1.66 to 1.96 Å", "Bader_charge_e": 3.06}]}, {"line": "B 1s", "atom": "B3", "which": "the B whose bonds the defect changes most, or one of several such, which is on or near a site of its own, 1.5 Å from the nearest part of the defect", "neighbours_in_r²SCAN": "2 N at 1.44 to 1.47 Å and 1 C at 1.47 Å", "Bader_charge_in_r²SCAN_e": 2.13, "against": "the line of B in the perfect crystal", "shift_eV": {"r²SCAN": -1.2, "HSE06": -1.22, "PBEsol": -1.12}, "agreement_between_methods": "The three methods agree on the sign. They span 0.10 eV, or 8% of their mean size.", "parts_in_r²SCAN_eV": {"initial_state": -0.95, "screening": -0.25}, "alignment_and_images_included_in_r²SCAN_eV": 0.1, "reference_sites_in_r²SCAN": [{"neighbours": "3 N at 1.45 Å", "Bader_charge_e": 2.22}]}], "structure_in_r²SCAN": {"shape": "One C lies 0.47 Å from a 3-fold site of N, with 2 B at 1.47 Å and 1 Si at 1.64 Å. One Si lies on a 3-fold site of B, with 1 C at 1.64 Å and 2 N at 1.64 Å. Those two atoms are 1.64 Å apart.", "largest_force_eV_per_Å": 0.03, "triplet_above_the_closed_shell_at_this_structure_and_k_point_eV": 4.34, "nearest_and_most_shifted_atoms": {"columns": "atom, x, y and z (Å from the defect's middle), Bader charge (e), and initial-state shift (eV; B 1s, C 1s, N 1s and Si 2p) from its own site in the perfect crystal, or for one of the defect's own atoms from its reference", "rows": ["C1 0.000 0.809 0.137 -2.57 +2.01", "Si2 0.000 -0.809 -0.137 +2.83 -2.21", "B3 1.310 1.418 -0.131 +2.13 -0.95", "B4 -1.311 1.418 -0.131 +2.13 -0.95", "N5 1.398 -1.646 -0.293 -2.27 +0.27", "N6 -1.397 -1.646 -0.292 -2.27 +0.27", "N7 1.286 2.849 -0.290 -2.22 -0.35", "N8 -1.287 2.849 -0.291 -2.22 -0.35", "N9 2.548 0.623 -0.230 -2.22 -0.03", "N10 -2.548 0.624 -0.230 -2.22 -0.03", "B11 2.592 -0.826 -0.261 +2.22 +0.25", "B12 -2.592 -0.826 -0.260 +2.22 +0.25", "B13 1.301 -3.071 -0.312 +2.23 +0.35", "B14 -1.301 -3.071 -0.312 +2.23 +0.35", "B15 -0.001 3.529 -0.291 +2.22 -0.12", "N16 0.000 -3.734 -0.310 -2.22 +0.37"]}, "references": {"C_N(-1)": "One C lies on a 3-fold site of N, with 3 B at 1.46 Å.", "Si_B(+1)": "One Si lies 0.85 Å from a 3-fold site of B, with 4 N at 1.66 to 1.96 Å."}, "primitive_cell_Å": ["2.5040 0.0000 0.0000", "-1.2520 2.1685 0.0000", "0.0000 0.0000 6.6610"], "supercell_matrix": [[-2, 3, -1], [-2, 3, 1], [5, 3, -1]], "nearest_image_Å": 12.8}, "run_times": ["r²SCAN relaxation in VASP, with core levels and a triplet's single point, 3 runs (168 atoms): 270 to 645 s each on 16 vCPUs (AMD EPYC).", "r²SCAN relaxation of the perfect cell in VASP, with core levels (168 atoms): 107 s on 16 vCPUs (AMD EPYC).", "r²SCAN single point in VASP, and its Bader charges in critic2, 4 runs (168 atoms): 149 to 213 s each on 16 vCPUs (AMD EPYC, Intel Xeon).", "r²SCAN single points without a core hole and with each, in VASP, from a semilocal warm-up, 5 runs (168 atoms): 156 to 498 s each on 16 vCPUs (AMD EPYC, Intel Xeon).", "HSE06 single point without a core hole, in VASP, from a semilocal warm-up, 4 runs (168 atoms): 433 to 637 s each on 16 vCPUs (AMD EPYC, Intel Xeon).", "HSE06 single point with a core hole, in VASP, from a semilocal warm-up, 7 runs (168 atoms): 361 to 622 s each on 16 vCPUs (AMD EPYC).", "PBEsol single points without a core hole and with each, in VASP, from a semilocal warm-up, 5 runs (168 atoms): 129 to 168 s each on 16 vCPUs (AMD EPYC, Intel Xeon).", "PBEsol single point without a core hole, in VASP, from a semilocal warm-up (168 atoms): 57 s on 16 vCPUs (AMD EPYC)."]}